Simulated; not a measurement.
{"material": "P6₃/mmc TaS₂(0001) on P-3m1 Sb₂Te(0001)", "family": "joints between two conductors", "design": {"substrate": "Sb2Te", "film": "TaS2", "fit": 1}, "method": "One abrupt interface between two stoichiometric slabs in vacuum, at 0 K, with the film strained to the substrate. Indices are on the axes of each space group's standard setting. Each crystal was relaxed beforehand in r²SCAN+rVV10 in VASP. The learned potential PET-MAD ranked its faces and endings, and with D3 chose the arrangement, and but for magnetic metals and some other magnets set the film's thinning and inner displacements and each slab's far face, which DFT holds as they are. r²SCAN+rVV10 in our DFT code (PAW, 480 eV, dipole correction) relaxed up to 6 Å on each side of the interface, and the same atoms of each slab alone, for up to three pairs of endings. The values are those of the pair with the highest work of separation less the cost of its two cuts, which is the potential's less what the bare slabs gain in DFT.", "check_against_measurements": {"summary": "The works were compared with published values for 30 pairs. The 6 pairs of solid elements, whose values rest on estimated surface energies, were 0.27 J/m² off (root mean square), but the 24 of a metal on a carbide, nitride or boride, mostly measured as liquid drops and then raised by 28% (the median by which the solid metals' calculated surface energies exceed their liquids' measured surface tensions), were 1.3 J/m² too high on average, and their differences hardly beat predicting none (1.15 against 1.26 J/m²). The work functions of 41 faces, nearly all of elements, were 0.31 eV off, and 0.11 eV too low on average. Works between other compounds, and the distance, are unchecked. About a fifth of the library was added after this comparison: most of its magnets, ordered alloys and semimetals, every crystal of over 24 atoms, and those with Pr, Nd or a noble gas.", "properties": {"work of separation": {"bar": "missed, with an error in a change of 1.18 J/m², against a bar of 0.45 and 1.44 for predicting no change", "least_change_taken_as_resolved": "1.45 J/m²"}, "contact potential": {"bar": "missed, with an error in a change of 0.41 eV, against a bar of 0.30 and 0.82 for predicting no change", "least_change_taken_as_resolved": "0.45 eV"}}}, "warnings": ["Nothing tests how far the two crystals would react in time, or whether this interface could be grown. Other faces, endings or oxygen contents can give very different values."], "caution": "Some of these results are doubtful; see the notes after them.", "substrate": {"formula": "Sb2Te", "space_group": "P-3m1", "lattice_lengths_A": [4.316, 4.316, 17.768], "face": "(0001)", "cells_in_the_ending": 1, "outer_planes_before_relaxing": "Sb, Sb at 1.5 Å", "on_the_relaxed_bare_face": "each element's outermost atom lies at a depth of 0.0 Å for Sb and 7.9 Å for Te", "bare_work_function_eV": 4.35}, "film": {"formula": "TaS2", "space_group": "P6_3/mmc", "lattice_lengths_A": [3.322, 3.322, 12.152], "face": "(0001)", "cells_in_the_ending": 1, "outer_planes_before_relaxing": "S, Ta at 1.6 Å", "on_the_relaxed_bare_face": "each element's outermost atom lies at a depth of 0.0 Å for S and 1.6 Å for Ta", "note": "The lattice lengths are the unstrained crystal's, and the bare levels the strained film's.", "bare_work_function_eV": 6.11}, "fit": "12 cells of TaS₂(0001) on 7 of Sb₂Te(0001), with [1-100] along [5-4-10], in 112.9 Å² and 135 atoms; the film is strained by −0.8% and −0.8% in the plane and +0.7% along its normal", "values": {"work_of_separation_J_per_m2": 0.43, "shortest_distance_across_A": 3.11, "contact_potential_eV": 1.75}, "standard_errors": {"contact_potential_eV": 0.07}, "definitions": {"work_of_separation_J_per_m2": "The energy to part the interface into two relaxed slabs, with the film still strained.", "shortest_distance_across_A": "The shortest distance between an atom of the substrate and one of the film.", "contact_potential_eV": "The film's work function less the substrate's, on the bare faces that join.", "standard_errors": "Rough allowances for tied endings, a field in a slab, charge in r²SCAN's bands or a semimetal's gap on the k-mesh. They aren't statistical, and leave out the method's own error."}, "search": ["the learned potential PET-MAD, with D3's dispersion, relaxed 32 placings of 2 pairs of endings, and has a work of separation of 0.55 J/m² for this one", "Sb₂Te ends, before relaxing and in one cell of its face, in Sb, Sb at 1.5 Å", "TaS₂ ends, before relaxing and in one cell of its face, in S, Ta at 1.6 Å"], "other_endings": ["in the same DFT with Sb₂Te ending in Te, Sb at 1.7 Å, which ranks 0.06 J/m² behind: contact potential +1.70 eV and work of separation 0.37 J/m², with a bare work function of 4.40 eV for Sb₂Te and S–Te nearest across (its joined cell's furthest atom, of S, moved 0.10 Å)"], "bonding": "shortest distance across 3.11 Å (S–Sb, the film's atom first); contacts within 1.17 times their covalent radii and 0.7 Å of both atoms' shortest: none", "structure": {"cell_A": [[-2.158, 11.213, 0.0], [-8.631, -7.475, 0.0], [0.0, 0.0, 40.32]], "symbols": "Te Sb Te Sb Te Sb Sb Sb Sb Te Sb Te Sb Te Sb Sb Sb Sb Te Sb Te Sb Te Sb Sb Sb Sb Te Sb Te Sb Te Sb Sb Sb Sb Te Sb Te Sb Te Sb Sb Sb Sb Te Sb Te Sb Te Sb Sb Sb Sb Te Sb Te Sb Te Sb Sb Sb Sb S Ta S S Ta S S Ta S S Ta S S Ta S S Ta S S Ta S S Ta S S Ta S S Ta S S Ta S S Ta S S Ta S S Ta S S Ta S S Ta S S Ta S S Ta S S Ta S S Ta S S Ta S S Ta S S Ta S S Ta S", "substrate_atoms": 63, "positions_from_the_learned_potential_A": [[-6.47, -1.24, 6.58], [-4.31, -2.49, 8.26], [-6.47, -3.74, 10.22], [-6.47, -1.25, 12.14], [-4.32, -2.49, 13.83], [-6.47, -3.74, 16.38], [-6.47, -1.24, 17.9], [-4.32, -2.52, 20.2], [-6.5, -3.78, 21.69], [-8.63, 2.49, 6.58], [-6.47, 1.25, 8.26], [-8.63, 0.0, 10.22], [-8.63, 2.49, 12.14], [-6.47, 1.25, 13.83], [-8.63, 0.0, 16.38], [-8.63, 2.5, 17.9], [-6.46, 1.24, 20.19], [-8.66, 0.03, 21.7], [-4.32, 2.49, 6.58], [-2.15, 1.25, 8.26], [-4.32, 0.0, 10.22], [-4.32, 2.49, 12.14], [-2.16, 1.25, 13.83], [-4.32, 0.0, 16.38], [-4.32, 2.5, 17.9], [-2.11, 1.27, 20.16], [-4.28, 0.01, 21.69], [-6.47, 6.23, 6.58], [-4.31, 4.99, 8.26], [-6.47, 3.74, 10.22], [-6.47, 6.23, 12.14], [-4.32, 4.98, 13.83], [-6.47, 3.74, 16.38], [-6.47, 6.23, 17.9], [-4.32, 4.96, 20.16], [-6.46, 3.74, 21.72], [-8.63, -4.98, 6.58], [-8.63, 4.99, 8.26], [-8.63, -7.47, 10.22], [-8.63, -4.98, 12.14], [-8.63, 4.98, 13.83], [0.0, 0.0, 16.38], [-8.64, -4.99, 17.9], [-8.63, 4.93, 20.16], [-10.79, 3.73, 21.72], [-2.16, 6.23, 6.58], [-8.63, -2.49, 8.26], [-2.16, 3.74, 10.22], [-2.16, 6.23, 12.14], [-8.63, -2.49, 13.83], [-2.16, 3.74, 16.38], [-2.16, 6.23, 17.9], [-8.65, -2.48, 20.19], [-2.17, 3.75, 21.73], [-2.16, -1.24, 6.58], [-2.15, 8.73, 8.26], [-4.32, 7.48, 10.22], [-2.16, -1.25, 12.14], [-2.16, 8.72, 13.83], [-4.32, 7.48, 16.38], [-2.15, -1.25, 17.9], [-2.2, 8.74, 20.15], [-4.3, 7.45, 21.71], [-7.49, -4.49, 33.74], [-7.85, -2.62, 32.17], [-7.49, -4.49, 30.62], [-6.05, -3.26, 27.69], [-7.86, -2.64, 26.14], [-6.04, -3.23, 24.61], [-3.17, -0.75, 33.74], [-3.53, 1.11, 32.17], [-3.18, -0.76, 30.62], [-1.73, 0.49, 27.65], [-3.53, 1.12, 26.11], [-1.75, 0.49, 24.53], [-6.41, 7.35, 33.74], [-4.61, -2.0, 32.17], [-6.41, 7.34, 30.62], [-4.95, 8.58, 27.66], [-4.6, -2.0, 26.15], [-4.99, 8.6, 24.56], [-7.49, 4.23, 33.74], [-7.85, 6.1, 32.17], [-7.49, 4.23, 30.62], [-6.04, 5.47, 27.65], [-7.85, 6.08, 26.11], [-6.05, 5.49, 24.53], [-10.72, 3.61, 33.74], [-8.93, -5.74, 32.17], [-10.73, 3.6, 30.62], [-9.3, 4.84, 27.65], [-8.93, -5.75, 26.09], [-9.28, 4.86, 24.53], [-3.17, 7.97, 33.74], [-3.53, 9.84, 32.17], [-3.18, 7.96, 30.62], [-10.36, 1.74, 27.65], [-3.52, 9.84, 26.1], [-10.37, 1.73, 24.52], [-4.25, 4.85, 33.74], [-4.61, 6.72, 32.17], [-4.25, 4.85, 30.62], [-2.81, 6.09, 27.65], [-4.6, 6.71, 26.1], [-2.81, 6.09, 24.52], [-8.57, 1.12, 33.74], [-8.93, 2.98, 32.17], [-8.57, 1.11, 30.62], [-7.14, 2.38, 27.66], [-8.94, 2.98, 26.09], [-7.14, 2.34, 24.55], [-9.64, -2.0, 33.74], [-10.01, -0.13, 32.17], [-9.65, -2.0, 30.62], [-8.22, -0.75, 27.68], [-10.02, -0.13, 26.1], [-8.2, -0.78, 24.6], [-2.09, 2.36, 33.74], [-2.45, 4.23, 32.17], [-2.1, 2.36, 30.62], [-9.31, -3.89, 27.66], [-2.46, 4.22, 26.09], [-9.27, -3.87, 24.55], [-5.33, 1.74, 33.74], [-5.69, 3.61, 32.17], [-5.33, 1.74, 30.62], [-3.9, 2.99, 27.65], [-5.7, 3.61, 26.09], [-3.9, 2.97, 24.52], [-6.41, -1.38, 33.74], [-6.77, 0.49, 32.17], [-6.41, -1.38, 30.62], [-4.97, -0.12, 27.69], [-6.79, 0.5, 26.14], [-4.99, -0.14, 24.61]], "relaxed_positions_A": [[-6.47, -1.24, 6.58], [-4.31, -2.49, 8.26], [-6.47, -3.74, 10.22], [-6.47, -1.25, 12.14], [-4.32, -2.49, 13.83], [-6.47, -3.74, 16.38], [-6.47, -1.24, 17.89], [-4.31, -2.52, 20.25], [-6.5, -3.79, 21.71], [-8.63, 2.49, 6.58], [-6.47, 1.25, 8.26], [-8.63, 0.0, 10.22], [-8.63, 2.49, 12.14], [-6.47, 1.25, 13.83], [-8.63, 0.0, 16.38], [-8.63, 2.5, 17.89], [-6.45, 1.25, 20.23], [-8.66, 0.05, 21.72], [-4.32, 2.49, 6.58], [-2.15, 1.25, 8.26], [-4.32, 0.0, 10.22], [-4.32, 2.49, 12.14], [-2.16, 1.25, 13.83], [-4.32, 0.0, 16.38], [-4.31, 2.49, 17.89], [-2.11, 1.28, 20.19], [-4.26, 0.01, 21.71], [-6.47, 6.23, 6.58], [-4.31, 4.99, 8.26], [-6.47, 3.74, 10.22], [-6.47, 6.23, 12.14], [-4.32, 4.98, 13.83], [-6.47, 3.74, 16.38], [-6.47, 6.23, 17.89], [-4.32, 4.97, 20.18], [-6.45, 3.74, 21.74], [-8.63, -4.98, 6.58], [-8.63, 4.99, 8.26], [-8.63, -7.47, 10.22], [-8.63, -4.98, 12.14], [-8.63, 4.98, 13.83], [0.0, 0.0, 16.38], [-8.63, -4.98, 17.89], [-8.62, 4.93, 20.19], [-10.78, 3.73, 21.73], [-2.16, 6.23, 6.58], [-8.63, -2.49, 8.26], [-2.16, 3.74, 10.22], [-2.16, 6.23, 12.14], [-8.63, -2.49, 13.83], [-2.16, 3.74, 16.38], [-2.15, 6.23, 17.89], [-8.65, -2.47, 20.23], [-2.18, 3.75, 21.75], [-2.16, -1.24, 6.58], [-2.15, 8.73, 8.26], [-4.32, 7.48, 10.22], [-2.16, -1.25, 12.14], [-2.16, 8.72, 13.83], [-4.32, 7.48, 16.38], [-2.15, -1.25, 17.89], [-2.2, 8.73, 20.18], [-4.3, 7.44, 21.74], [-7.47, -4.5, 33.85], [-7.83, -2.63, 32.29], [-7.47, -4.5, 30.73], [-6.05, -3.26, 27.82], [-7.86, -2.65, 26.28], [-6.04, -3.22, 24.73], [-3.15, -0.76, 33.85], [-3.52, 1.11, 32.29], [-3.16, -0.76, 30.73], [-1.74, 0.49, 27.76], [-3.53, 1.12, 26.22], [-1.76, 0.49, 24.63], [-6.39, 7.34, 33.85], [-4.59, -2.01, 32.29], [-6.4, 7.33, 30.73], [-4.94, 8.58, 27.78], [-4.6, -2.0, 26.29], [-5.0, 8.61, 24.67], [-7.47, 4.22, 33.85], [-7.83, 6.09, 32.29], [-7.47, 4.22, 30.73], [-6.04, 5.48, 27.76], [-7.85, 6.08, 26.23], [-6.06, 5.5, 24.63], [-10.71, 3.6, 33.85], [-8.91, -5.74, 32.29], [-10.71, 3.6, 30.73], [-9.3, 4.85, 27.76], [-8.93, -5.75, 26.2], [-9.28, 4.86, 24.63], [-3.15, 7.96, 33.85], [-3.52, 9.83, 32.29], [-3.16, 7.96, 30.73], [-10.36, 1.74, 27.76], [-3.52, 9.84, 26.21], [-10.37, 1.72, 24.62], [-4.23, 4.85, 33.85], [-4.59, 6.71, 32.29], [-4.24, 4.84, 30.73], [-2.81, 6.08, 27.75], [-4.6, 6.72, 26.2], [-2.8, 6.09, 24.62], [-8.55, 1.11, 33.85], [-8.91, 2.98, 32.29], [-8.55, 1.11, 30.73], [-7.14, 2.39, 27.77], [-8.94, 2.98, 26.2], [-7.14, 2.33, 24.65], [-9.63, -2.01, 33.85], [-9.99, -0.14, 32.29], [-9.63, -2.01, 30.73], [-8.23, -0.76, 27.81], [-10.02, -0.13, 26.22], [-8.19, -0.78, 24.72], [-2.07, 2.35, 33.85], [-2.44, 4.22, 32.29], [-2.08, 2.35, 30.73], [-9.32, -3.9, 27.77], [-2.46, 4.22, 26.19], [-9.26, -3.87, 24.65], [-5.31, 1.73, 33.85], [-5.67, 3.6, 32.29], [-5.32, 1.73, 30.73], [-3.91, 3.0, 27.75], [-5.7, 3.61, 26.2], [-3.91, 2.97, 24.62], [-6.39, -1.38, 33.85], [-6.75, 0.48, 32.29], [-6.4, -1.39, 30.73], [-4.97, -0.11, 27.82], [-6.79, 0.5, 26.27], [-5.01, -0.15, 24.73]], "largest_force_eV_per_A": 0.028}, "notes_on_the_results": {"warnings": ["Sb₂Te has few states at its Fermi level, which its faces, strain or doping can therefore move, and it's calculated without spin–orbit coupling. On this k-mesh its slab shows a gap of 0.13 eV, within which that level is unsure, and the standard errors allow half of it."]}, "run_times": ["structure search with the learned potential PET-MAD and D3 (135 atoms): 145 s on 16 vCPUs (Intel Xeon).", "r²SCAN+rVV10 relaxation of a slab in our DFT code, 5 runs (63 to 135 atoms): 36 to 304 s each on 16 vCPUs (AMD EPYC, Intel Xeon).", "r²SCAN+rVV10 single point of a slab in our DFT code, 2 runs (135 atoms): 429 to 469 s each on 60 vCPUs (AMD EPYC, Intel Xeon).", "r²SCAN+rVV10 single point of a slab in our DFT code, 3 runs (63 to 72 atoms): 100 to 156 s each on 16 vCPUs (AMD EPYC, Intel Xeon)."]}